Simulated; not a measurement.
{"material": "BaSi on AlN(000-1)", "family": "contacts to nitride semiconductors", "design": {"semiconductor": "AlN", "face": "(000-1)", "contact": "BaSi"}, "name": "BaSi on AlN(000-1)", "semiconductor": "AlN", "semiconductor_face": "(000-1)", "contact": "BaSi", "contact_structure": "relaxed from COD 2311051", "contact_space_group": "Cmcm", "spin": "none, so any magnetic order is left out", "terminating_element": null, "segregated_element": null, "method": "Periodic cells of alternating semiconductor and contact, each with two interfaces and its own orientation of the contact, which takes the strain. The learned potential PET-MAD chose each cell's endings and arrangement. Our DFT code then relaxed all but the semiconductor's middle in r²SCAN (PAW, 480 eV). A barrier joins r²SCAN's Fermi level to the bulk's HSE06 band edges through the electrostatic potential in that middle, with spin–orbit coupling in the valence edge. It is the named face's, and the interface energy is the mean of that face's and the opposite one's. The interface energy is against the bulk semiconductor and the strained contact, whose strain energy is the learned potential's, at the chemical potentials given, which are in the middle of any range that is left free, and against the pure element for any added atoms. That with no reservoir has each cell at the potentials that favour it least, of those that the two crystals allow. A relaxation has settled once its forces are under 0.12 eV/Å and the next step promises under 0.03 eV, or once they are under 0.35 eV/Å and two steps have gained under 0.03 eV.", "check_against_measurements": {"summary": "This method failed its comparison with measurements on such contacts. Against published electron barriers of 13 contacts on GaN and AlN, it was 1.16 eV off (root mean square), though studies of n-type and p-type layers differ by more than that among themselves. Within one study, the difference between two contacts was 1.00 eV off, which is worse than the 0.42 eV of predicting none. AlGaN₂, BN, most compounds and interface energies are unchecked. That comparison came before the search was made to favour stoichiometric faces, and a rerun of most of its cases was still worse than predicting none. The calculated gaps of GaN and AlN are 3.15 and 5.61 eV, against a measured 3.43 (Liu et al., MRS Proceedings) and 6.02 (Physical Review B 82, 075208, 2010). So these values are this method's, and aren't known to be a real contact's.", "properties": {}}, "notes": ["on this polar face the barrier is rough, as the potential's slope in the semiconductor's middle is followed in a straight line to the face", "every interface is clean and at 0 K; the search lets the outer 3 to 4 Å of each crystal mix, which for a reactive metal can take up most or all of the contact, as that may be only 11 Å thick", "the search is short and can miss the lowest arrangement, and the barriers have no image lowering or band bending", "the k-mesh is shifted to leave out the zone's centre, so states at a band's very edge aren't sampled; a negative barrier means that the Fermi level lies in the band, and its size is rough", "VASP supplied the band edges' small steps from the k-mesh to the true extrema, and the spin–orbit shift", "in choosing the cells, any more or less N than a stoichiometric face has was priced at whichever end of the semiconductor's range of chemical potentials favours it least", "the search could add or remove outer atoms, so the element that meets the contact needn't be the one that usually ends this face"], "electron_barrier_eV": 2.89, "hole_barrier_eV": 2.72, "hse06_band_gap_eV": 5.61, "interface_energy_J_per_m2": 1.67, "interface_energy_with_no_reservoir_J_per_m2": 1.83, "values_are": "means over the cells", "cells_without_a_result": 0, "barrier_standard_error_eV": 0.99, "barrier_standard_error_is": "from these cells' scatter", "chemical_potentials_against_the_elements_eV": {"Al": -1.63, "N": -1.63, "Ba": -0.53, "Si": -0.53}, "cells": [{"contact_face": "(010)", "contact_strains_percent": [6.3, -0.1], "area_angstrom2": 66.8, "formula": "Al72Ba19N72Si15", "electron_barrier_eV": 3.45, "hole_barrier_eV": 2.16, "interface_energy_J_per_m2": 1.62, "rough_electron_barrier_at_the_opposite_face_eV": 2.29, "k_mesh": [6, 2, 1], "largest_force_eV_per_angstrom": 0.092, "relaxation_settled": true, "thickest_mixed_layer_angstrom": 0.0, "contact_atoms": 34, "contact_atoms_over_3.6_angstrom_from_the_semiconductors": 24, "structure_from_the_learned_potential": {"lattice_angstrom": [[4.659, 2.69, 0.0], [-6.212, 10.759, 0.0], [-1.171, 5.048, 41.791]], "species": ["Ba", "Ba", "Ba", "Si", "Si", "Si", "Al", "Al", "Al", "Al", "Al", "Al", "Al", "Al", "N", "N", "N", "N", "N", "N", "N", "N", "Al", "Al", "Al", "Al", "Al", "Al", "Al", "Al", "N", "N", "N", "N", "N", "N", "N", "N", "Al", "Al", "Al", "Al", "Al", "Al", "Al", "Al", "N", "N", "N", "N", "N", "N", "N", "N", "Al", "Al", "Al", "Al", "Al", "Al", "Al", "Al", "N", "N", "N", "N", "N", "N", "N", "N", "Al", "Al", "Al", "Al", "Al", "Al", "Al", "Al", "N", "N", "N", "N", "N", "N", "N", "N", "Al", "Al", "Al", "Al", "Al", "Al", "Al", "Al", "N", "N", "N", "N", "N", "N", "N", "N", "Al", "Al", "Al", "Al", "Al", "Al", "Al", "Al", "N", "N", "N", "N", "N", "N", "N", "N", "Al", "Al", "Al", "Al", "Al", "Al", "Al", "Al", "N", "N", "N", "N", "N", "N", "N", "N", "Al", "Al", "Al", "Al", "Al", "Al", "Al", "Al", "N", "N", "N", "N", "N", "N", "N", "N", "Ba", "Ba", "Ba", "Ba", "Ba", "Ba", "Ba", "Si", "Si", "Si", "Si", "Si", "Si", "Ba", "Ba", "Ba", "Ba", "Ba", "Ba", "Si", "Si", "Si", "Si", "Si", "Si", "Ba", "Ba", "Ba"], "cartesian_positions_angstrom": [[0.175, 7.389, -13.362], [-1.514, 11.214, -13.243], [2.643, 3.939, -13.232], [-2.96, 7.614, -12.488], [-1.259, 4.505, -12.452], [1.438, 0.894, -12.428], [-4.53, 8.017, -10.291], [0.092, 0.058, -10.32], [-3.006, 5.408, -10.282], [-1.539, 2.823, -10.261], [-1.624, 8.055, -10.249], [-0.053, 5.338, -10.241], [-3.2, 10.785, -10.236], [1.529, 2.595, -10.237], [-1.528, 11.641, -9.872], [3.104, 3.616, -9.858], [0.005, 8.911, -9.734], [1.507, 6.288, -9.697], [0.047, 3.565, -9.609], [-3.104, 9.021, -9.604], [-1.536, 6.295, -9.58], [-4.657, 11.655, -9.49], [-1.547, 11.651, -7.809], [3.104, 3.592, -7.804], [-0.004, 8.948, -7.776], [1.533, 6.278, -7.758], [0.014, 3.586, -7.714], [-3.1, 8.98, -7.714], [-1.552, 6.28, -7.7], [-4.654, 11.658, -7.645], [-0.009, 10.753, -7.216], [3.1, 5.372, -7.21], [-1.578, 13.433, -7.205], [1.543, 8.065, -7.177], [-1.55, 8.077, -7.162], [0.002, 5.377, -7.156], [1.575, 2.71, -7.16], [-3.075, 10.769, -7.16], [-4.663, 8.067, -5.277], [-3.091, 10.76, -5.252], [1.548, 8.068, -5.261], [-1.55, 8.073, -5.254], [3.103, 5.375, -5.274], [0.003, 5.38, -5.251], [-0.013, -0.009, -5.27], [1.561, 2.701, -5.252], [-1.546, 11.657, -4.685], [1.549, 0.893, -4.708], [0.001, 8.97, -4.688], [-3.112, 8.963, -4.696], [1.557, 6.275, -4.689], [-1.555, 6.275, -4.691], [3.111, 3.589, -4.684], [-0.004, 3.582, -4.693], [-1.553, 11.656, -2.781], [1.553, 0.897, -2.781], [0.0, 8.966, -2.781], [-3.106, 8.966, -2.781], [1.553, 6.276, -2.781], [-1.553, 6.276, -2.781], [3.106, 3.586, -2.781], [0.0, 3.586, -2.781], [-4.659, 8.069, -2.193], [-3.106, 10.759, -2.193], [1.553, 8.069, -2.193], [-1.553, 8.069, -2.193], [3.106, 5.38, -2.193], [0.0, 5.38, -2.193], [0.0, 0.0, -2.193], [1.553, 2.69, -2.193], [-4.659, 8.069, -0.294], [-3.106, 10.759, -0.294], [1.553, 8.069, -0.294], [-1.553, 8.069, -0.294], [3.106, 5.38, -0.294], [0.0, 5.38, -0.294], [0.0, 0.0, -0.294], [1.553, 2.69, -0.294], [-1.553, 11.656, 0.294], [1.553, 0.897, 0.294], [0.0, 8.966, 0.294], [-3.106, 8.966, 0.294], [1.553, 6.276, 0.294], [-1.553, 6.276, 0.294], [3.106, 3.586, 0.294], [0.0, 3.586, 0.294], [-1.553, 11.656, 2.193], [1.553, 0.897, 2.193], [0.0, 8.966, 2.193], [-3.106, 8.966, 2.193], [1.553, 6.276, 2.193], [-1.553, 6.276, 2.193], [3.106, 3.586, 2.193], [0.0, 3.586, 2.193], [-4.659, 8.069, 2.781], [-3.106, 10.759, 2.781], [1.553, 8.069, 2.781], [-1.553, 8.069, 2.781], [3.106, 5.38, 2.781], [0.0, 5.38, 2.781], [0.0, 0.0, 2.781], [1.553, 2.69, 2.781], [-4.659, 8.07, 4.682], [-3.105, 10.76, 4.676], [1.554, 8.069, 4.675], [-1.553, 8.07, 4.681], [3.107, 5.379, 4.682], [0.002, 5.378, 4.676], [0.001, 0.0, 4.676], [1.554, 2.689, 4.683], [-1.556, 11.658, 5.275], [1.554, 0.893, 5.275], [0.002, 8.964, 5.274], [-3.107, 8.969, 5.276], [1.552, 6.278, 5.272], [-1.552, 6.272, 5.27], [3.109, 3.583, 5.278], [0.0, 3.588, 5.278], [-1.548, 6.268, 7.162], [1.551, 6.283, 7.166], [0.004, 8.96, 7.168], [-1.558, 11.666, 7.169], [-4.653, 11.648, 7.17], [-3.112, 8.975, 7.172], [-0.003, 3.591, 7.174], [3.111, 3.577, 7.175], [-1.56, 8.06, 7.736], [-0.012, 10.758, 7.742], [3.096, 5.376, 7.747], [1.548, 2.679, 7.748], [0.008, 5.387, 7.774], [-3.096, 5.383, 7.775], [-3.098, 10.768, 7.784], [-6.2, 10.762, 7.788], [-1.599, 8.066, 9.611], [-0.023, 10.717, 9.621], [3.087, 5.335, 9.627], [1.509, 2.686, 9.629], [0.041, 5.392, 9.682], [-3.084, 5.408, 9.682], [-3.064, 10.774, 9.697], [0.033, 0.028, 9.701], [-0.028, 8.95, 10.256], [-3.125, 8.949, 10.256], [-0.021, 3.576, 10.257], [3.083, 3.57, 10.272], [1.572, 6.306, 10.354], [-1.521, 6.278, 10.358], [-1.528, 11.683, 10.372], [-4.62, 11.66, 10.379], [-1.394, 4.011, 12.296], [-4.452, 9.307, 12.323], [-0.438, 7.656, 12.335], [2.714, 2.289, 12.359], [-3.295, 6.346, 16.539], [-1.311, 2.676, 16.663], [-5.442, 9.87, 16.7], [2.07, 2.257, 17.672], [0.014, 5.862, 17.671], [-2.049, 9.438, 17.68], [-3.097, 11.226, 19.045], [1.043, 4.05, 19.034], [-1.015, 7.645, 19.035], [-0.257, 0.917, 19.952], [-2.322, 4.516, 19.922], [-4.382, 8.077, 19.933], [-3.101, 11.209, 22.581], [1.052, 4.051, 22.588], [-1.015, 7.634, 22.594], [-0.253, 0.909, 23.494], [-2.3, 4.503, 23.512], [-4.387, 8.067, 23.497], [-5.444, 9.854, 24.859], [-1.265, 2.7, 24.897], [-3.341, 6.29, 24.904], [2.061, 2.227, 25.804], [0.074, 5.866, 25.789], [-2.101, 9.406, 25.82]]}, "structure_relaxed_in_r2scan": {"lattice_angstrom": [[4.659, 2.69, 0.0], [-6.212, 10.759, 0.0], [-1.17, 4.909, 42.005]], "species": ["Ba", "Ba", "Ba", "Si", "Si", "Si", "Al", "Al", "Al", "Al", "Al", "Al", "Al", "Al", "N", "N", "N", "N", "N", "N", "N", "N", "Al", "Al", "Al", "Al", "Al", "Al", "Al", "Al", "N", "N", "N", "N", "N", "N", "N", "N", "Al", "Al", "Al", "Al", "Al", "Al", "Al", "Al", "N", "N", "N", "N", "N", "N", "N", "N", "Al", "Al", "Al", "Al", "Al", "Al", "Al", "Al", "N", "N", "N", "N", "N", "N", "N", "N", "Al", "Al", "Al", "Al", "Al", "Al", "Al", "Al", "N", "N", "N", "N", "N", "N", "N", "N", "Al", "Al", "Al", "Al", "Al", "Al", "Al", "Al", "N", "N", "N", "N", "N", "N", "N", "N", "Al", "Al", "Al", "Al", "Al", "Al", "Al", "Al", "N", "N", "N", "N", "N", "N", "N", "N", "Al", "Al", "Al", "Al", "Al", "Al", "Al", "Al", "N", "N", "N", "N", "N", "N", "N", "N", "Al", "Al", "Al", "Al", "Al", "Al", "Al", "Al", "N", "N", "N", "N", "N", "N", "N", "N", "Ba", "Ba", "Ba", "Ba", "Ba", "Ba", "Ba", "Si", "Si", "Si", "Si", "Si", "Si", "Ba", "Ba", "Ba", "Ba", "Ba", "Ba", "Si", "Si", "Si", "Si", "Si", "Si", "Ba", "Ba", "Ba"], "cartesian_positions_angstrom": [[0.117, 7.537, -13.367], [-1.568, 11.341, -13.296], [2.535, 3.988, -13.268], [-3.049, 8.034, -12.535], [-1.357, 4.428, -12.366], [1.395, 0.995, -12.376], [-4.527, 8.052, -10.351], [0.077, 0.07, -10.315], [-2.98, 5.354, -10.306], [-1.524, 2.81, -10.282], [-1.64, 8.084, -10.281], [-0.058, 5.325, -10.231], [-3.214, 10.789, -10.251], [1.522, 2.589, -10.227], [-1.534, 11.643, -9.866], [3.095, 3.614, -9.818], [0.023, 8.919, -9.799], [1.508, 6.256, -9.672], [0.046, 3.564, -9.582], [-3.107, 9.03, -9.589], [-1.537, 6.318, -9.604], [-4.663, 11.65, -9.466], [-1.549, 11.648, -7.834], [3.101, 3.589, -7.813], [0.004, 8.95, -7.824], [1.535, 6.267, -7.761], [0.014, 3.582, -7.708], [-3.101, 8.983, -7.722], [-1.551, 6.288, -7.726], [-4.654, 11.655, -7.638], [-0.008, 10.748, -7.216], [3.101, 5.368, -7.185], [-1.578, 13.428, -7.187], [1.545, 8.067, -7.186], [-1.541, 8.082, -7.168], [-0.006, 5.379, -7.147], [1.573, 2.707, -7.137], [-3.075, 10.769, -7.144], [-4.665, 8.063, -5.288], [-3.09, 10.759, -5.254], [1.547, 8.07, -5.275], [-1.546, 8.074, -5.268], [3.102, 5.374, -5.272], [-0.002, 5.382, -5.255], [-0.014, -0.013, -5.272], [1.561, 2.7, -5.248], [-1.545, 11.653, -4.678], [1.55, 0.892, -4.698], [0.002, 8.968, -4.685], [-3.11, 8.96, -4.694], [1.555, 6.278, -4.685], [-1.558, 6.278, -4.687], [3.111, 3.588, -4.674], [-0.004, 3.585, -4.684], [-1.553, 11.656, -2.781], [1.553, 0.897, -2.781], [0.0, 8.966, -2.781], [-3.106, 8.966, -2.781], [1.553, 6.276, -2.781], [-1.553, 6.276, -2.781], [3.106, 3.586, -2.781], [0.0, 3.586, -2.781], [-4.659, 8.069, -2.193], [-3.106, 10.759, -2.193], [1.553, 8.069, -2.193], [-1.553, 8.069, -2.193], [3.106, 5.38, -2.193], [0.0, 5.38, -2.193], [0.0, 0.0, -2.193], [1.553, 2.69, -2.193], [-4.659, 8.069, -0.294], [-3.106, 10.759, -0.294], [1.553, 8.069, -0.294], [-1.553, 8.069, -0.294], [3.106, 5.38, -0.294], [0.0, 5.38, -0.294], [0.0, 0.0, -0.294], [1.553, 2.69, -0.294], [-1.553, 11.656, 0.294], [1.553, 0.897, 0.294], [0.0, 8.966, 0.294], [-3.106, 8.966, 0.294], [1.553, 6.276, 0.294], [-1.553, 6.276, 0.294], [3.106, 3.586, 0.294], [0.0, 3.586, 0.294], [-1.553, 11.656, 2.193], [1.553, 0.897, 2.193], [0.0, 8.966, 2.193], [-3.106, 8.966, 2.193], [1.553, 6.276, 2.193], [-1.553, 6.276, 2.193], [3.106, 3.586, 2.193], [0.0, 3.586, 2.193], [-4.659, 8.069, 2.781], [-3.106, 10.759, 2.781], [1.553, 8.069, 2.781], [-1.553, 8.069, 2.781], [3.106, 5.38, 2.781], [0.0, 5.38, 2.781], [0.0, 0.0, 2.781], [1.553, 2.69, 2.781], [-4.658, 8.07, 4.687], [-3.105, 10.76, 4.681], [1.554, 8.07, 4.681], [-1.552, 8.069, 4.688], [3.107, 5.38, 4.688], [0.002, 5.38, 4.681], [0.001, 0.0, 4.682], [1.554, 2.689, 4.689], [-1.554, 11.658, 5.264], [1.554, 0.893, 5.264], [0.004, 8.965, 5.265], [-3.106, 8.97, 5.265], [1.552, 6.279, 5.264], [-1.551, 6.272, 5.262], [3.109, 3.585, 5.267], [0.0, 3.59, 5.266], [-1.547, 6.267, 7.165], [1.552, 6.285, 7.167], [0.007, 8.96, 7.171], [-1.555, 11.666, 7.168], [-4.654, 11.646, 7.168], [-3.109, 8.976, 7.172], [-0.003, 3.594, 7.174], [3.112, 3.579, 7.175], [-1.557, 8.06, 7.721], [-0.008, 10.76, 7.728], [3.098, 5.38, 7.733], [1.548, 2.68, 7.725], [0.01, 5.389, 7.763], [-3.095, 5.382, 7.767], [-3.096, 10.768, 7.765], [-6.201, 10.762, 7.771], [-1.592, 8.065, 9.602], [-0.02, 10.721, 9.615], [3.088, 5.339, 9.622], [1.513, 2.684, 9.61], [0.041, 5.399, 9.681], [-3.083, 5.405, 9.689], [-3.068, 10.78, 9.686], [0.022, 0.024, 9.697], [-0.026, 8.953, 10.22], [-3.119, 8.954, 10.217], [-0.014, 3.578, 10.222], [3.078, 3.572, 10.226], [1.577, 6.302, 10.337], [-1.52, 6.282, 10.325], [-1.527, 11.677, 10.337], [-4.628, 11.662, 10.33], [-1.354, 4.021, 12.301], [-4.44, 9.348, 12.309], [-0.475, 7.715, 12.365], [2.629, 2.342, 12.383], [-3.374, 6.315, 16.82], [-1.325, 2.648, 16.838], [-5.493, 9.874, 16.868], [2.045, 2.237, 17.916], [-0.031, 5.83, 17.868], [-2.107, 9.427, 17.908], [-3.136, 11.207, 19.321], [1.002, 4.047, 19.286], [-1.059, 7.621, 19.288], [-0.289, 0.902, 20.185], [-2.359, 4.493, 20.151], [-4.425, 8.068, 20.175], [-3.135, 11.204, 22.824], [1.019, 4.05, 22.802], [-1.06, 7.636, 22.816], [-0.279, 0.904, 23.715], [-2.348, 4.506, 23.728], [-4.422, 8.069, 23.742], [-5.488, 9.853, 25.118], [-1.295, 2.713, 25.112], [-3.385, 6.286, 25.151], [2.035, 2.255, 26.021], [0.04, 5.847, 26.003], [-2.145, 9.4, 26.081]]}}, {"contact_face": "(021)", "contact_strains_percent": [6.3, 6.2], "area_angstrom2": 41.8, "formula": "Al45Ba8N45Si9", "electron_barrier_eV": 0.97, "hole_barrier_eV": 4.64, "interface_energy_J_per_m2": 1.7, "rough_electron_barrier_at_the_opposite_face_eV": 2.39, "k_mesh": [6, 4, 1], "largest_force_eV_per_angstrom": 0.099, "relaxation_settled": true, "thickest_mixed_layer_angstrom": 0.0, "contact_atoms": 17, "contact_atoms_over_3.6_angstrom_from_the_semiconductors": 11, "structure_from_the_learned_potential": {"lattice_angstrom": [[4.659, 2.69, 0.0], [-6.212, 5.38, 0.0], [3.023, -0.83, 35.874]], "species": ["Si", "Si", "Ba", "Ba", "Si", "Si", "Al", "Al", "Al", "Al", "Al", "N", "N", "N", "N", "N", "Al", "Al", "Al", "Al", "Al", "N", "N", "N", "N", "N", "Al", "Al", "Al", "Al", "Al", "N", "N", "N", "N", "N", "Al", "Al", "Al", "Al", "Al", "N", "N", "N", "N", "N", "Al", "Al", "Al", "Al", "Al", "N", "N", "N", "N", "N", "Al", "Al", "Al", "Al", "Al", "N", "N", "N", "N", "N", "Al", "Al", "Al", "Al", "Al", "N", "N", "N", "N", "N", "Al", "Al", "Al", "Al", "Al", "N", "N", "N", "N", "N", "Al", "Al", "Al", "Al", "Al", "N", "N", "N", "N", "N", "Si", "Ba", "Ba", "Si", "Si", "Ba", "Ba", "Si", "Si", "Ba", "Ba"], "cartesian_positions_angstrom": [[1.142, 0.905, -15.605], [-3.91, 4.215, -14.964], [-0.464, 3.671, -13.804], [-2.416, 7.092, -13.378], [-3.701, 3.883, -12.572], [2.235, 4.452, -12.406], [0.031, 5.417, -10.354], [1.555, 2.817, -10.331], [-3.15, 5.293, -10.307], [-1.603, 2.652, -10.228], [-0.005, 0.014, -9.633], [-1.583, 6.245, -9.734], [1.574, 0.96, -9.72], [-0.05, 3.611, -9.72], [-3.125, 3.573, -9.574], [3.078, 3.591, -9.532], [-0.016, 3.588, -7.776], [1.627, 0.954, -7.738], [-1.543, 6.184, -7.742], [-3.119, 3.58, -7.706], [3.05, 3.629, -7.652], [-6.185, 5.365, -7.339], [0.001, 5.356, -7.162], [-3.105, 5.38, -7.16], [1.524, 2.702, -7.15], [-1.55, 2.717, -7.14], [-3.106, 5.378, -5.244], [-1.547, 2.704, -5.238], [0.003, 5.372, -5.248], [0.012, -0.008, -5.284], [1.538, 2.693, -5.24], [1.545, 0.892, -4.709], [-3.108, 3.586, -4.689], [-1.552, 6.283, -4.71], [3.118, 3.577, -4.725], [-0.0, 3.59, -4.674], [1.553, 0.897, -2.781], [-3.106, 3.586, -2.781], [-1.553, 6.276, -2.781], [3.106, 3.586, -2.781], [0.0, 3.586, -2.781], [-3.106, 5.38, -2.193], [-1.553, 2.69, -2.193], [0.0, 5.38, -2.193], [0.0, 0.0, -2.193], [1.553, 2.69, -2.193], [-3.106, 5.38, -0.294], [-1.553, 2.69, -0.294], [0.0, 5.38, -0.294], [0.0, 0.0, -0.294], [1.553, 2.69, -0.294], [1.553, 0.897, 0.294], [-3.106, 3.586, 0.294], [-1.553, 6.276, 0.294], [3.106, 3.586, 0.294], [0.0, 3.586, 0.294], [1.553, 0.897, 2.193], [-3.106, 3.586, 2.193], [-1.553, 6.276, 2.193], [3.106, 3.586, 2.193], [0.0, 3.586, 2.193], [-3.106, 5.38, 2.781], [-1.553, 2.69, 2.781], [0.0, 5.38, 2.781], [0.0, 0.0, 2.781], [1.553, 2.69, 2.781], [-3.107, 5.378, 4.668], [-1.549, 2.691, 4.658], [-0.001, 5.385, 4.664], [-0.001, -0.002, 4.667], [1.558, 2.685, 4.666], [1.55, 0.889, 5.298], [-3.101, 3.582, 5.288], [-1.559, 6.276, 5.299], [3.107, 3.592, 5.287], [0.004, 3.589, 5.272], [0.025, 3.602, 7.129], [3.113, 3.594, 7.156], [-3.096, 3.587, 7.156], [-1.58, 6.274, 7.177], [-4.675, 6.25, 7.177], [1.561, 2.687, 7.766], [0.004, 5.388, 7.78], [-1.509, 2.717, 7.8], [4.621, 2.687, 7.827], [-3.122, 5.345, 7.825], [1.597, 2.589, 9.605], [-0.068, 5.462, 9.625], [-1.412, 2.775, 9.64], [-1.579, 8.018, 9.718], [-3.16, 5.377, 9.713], [1.5, 0.867, 10.289], [-1.607, 6.237, 10.313], [-3.059, 3.428, 10.416], [0.176, 3.683, 10.395], [2.991, 3.708, 10.386], [1.609, 4.501, 11.351], [0.28, 1.508, 12.608], [-1.829, 5.042, 12.703], [1.592, 4.52, 13.722], [2.833, 2.401, 14.664], [-4.712, 4.69, 15.771], [-0.483, 2.731, 16.014], [2.865, 2.328, 17.141], [-2.14, 5.611, 17.82], [1.221, 5.151, 18.886], [-5.417, 5.905, 19.381]]}, "structure_relaxed_in_r2scan": {"lattice_angstrom": [[4.659, 2.69, 0.0], [-6.212, 5.38, 0.0], [3.011, -0.812, 35.898]], "species": ["Si", "Si", "Ba", "Ba", "Si", "Si", "Al", "Al", "Al", "Al", "Al", "N", "N", "N", "N", "N", "Al", "Al", "Al", "Al", "Al", "N", "N", "N", "N", "N", "Al", "Al", "Al", "Al", "Al", "N", "N", "N", "N", "N", "Al", "Al", "Al", "Al", "Al", "N", "N", "N", "N", "N", "Al", "Al", "Al", "Al", "Al", "N", "N", "N", "N", "N", "Al", "Al", "Al", "Al", "Al", "N", "N", "N", "N", "N", "Al", "Al", "Al", "Al", "Al", "N", "N", "N", "N", "N", "Al", "Al", "Al", "Al", "Al", "N", "N", "N", "N", "N", "Al", "Al", "Al", "Al", "Al", "N", "N", "N", "N", "N", "Si", "Ba", "Ba", "Si", "Si", "Ba", "Ba", "Si", "Si", "Ba", "Ba"], "cartesian_positions_angstrom": [[1.288, 0.732, -15.719], [-3.774, 4.033, -14.996], [-0.273, 3.477, -13.776], [-2.28, 6.876, -13.53], [-3.553, 3.758, -12.591], [2.468, 4.201, -12.371], [0.04, 5.422, -10.344], [1.608, 2.791, -10.329], [-3.13, 5.297, -10.335], [-1.575, 2.624, -10.224], [-0.052, 0.043, -10.252], [-1.569, 6.268, -9.754], [1.556, 0.93, -9.765], [-0.022, 3.606, -9.738], [-3.098, 3.57, -9.593], [3.122, 3.571, -9.5], [-0.007, 3.592, -7.801], [1.554, 0.912, -7.814], [-1.557, 6.271, -7.81], [-3.107, 3.584, -7.732], [3.109, 3.58, -7.671], [-6.182, 5.363, -7.169], [-0.014, 5.376, -7.178], [-3.112, 5.396, -7.186], [1.527, 2.685, -7.161], [-1.545, 2.703, -7.141], [-3.108, 5.389, -5.284], [-1.549, 2.698, -5.26], [-0.008, 5.377, -5.28], [0.015, -0.009, -5.276], [1.541, 2.684, -5.27], [1.554, 0.896, -4.668], [-3.112, 3.591, -4.682], [-1.555, 6.273, -4.672], [3.108, 3.582, -4.684], [0.001, 3.591, -4.665], [1.553, 0.897, -2.781], [-3.106, 3.586, -2.781], [-1.553, 6.276, -2.781], [3.106, 3.586, -2.781], [0.0, 3.586, -2.781], [-3.106, 5.38, -2.193], [-1.553, 2.69, -2.193], [0.0, 5.38, -2.193], [0.0, 0.0, -2.193], [1.553, 2.69, -2.193], [-3.106, 5.38, -0.294], [-1.553, 2.69, -0.294], [0.0, 5.38, -0.294], [0.0, 0.0, -0.294], [1.553, 2.69, -0.294], [1.553, 0.897, 0.294], [-3.106, 3.586, 0.294], [-1.553, 6.276, 0.294], [3.106, 3.586, 0.294], [0.0, 3.586, 0.294], [1.553, 0.897, 2.193], [-3.106, 3.586, 2.193], [-1.553, 6.276, 2.193], [3.106, 3.586, 2.193], [0.0, 3.586, 2.193], [-3.106, 5.38, 2.781], [-1.553, 2.69, 2.781], [0.0, 5.38, 2.781], [0.0, 0.0, 2.781], [1.553, 2.69, 2.781], [-3.108, 5.379, 4.681], [-1.55, 2.691, 4.666], [-0.004, 5.386, 4.676], [0.0, -0.002, 4.681], [1.557, 2.683, 4.678], [1.551, 0.889, 5.288], [-3.1, 3.582, 5.27], [-1.56, 6.277, 5.287], [3.107, 3.594, 5.269], [0.004, 3.59, 5.255], [0.027, 3.604, 7.133], [3.113, 3.598, 7.158], [-3.093, 3.584, 7.159], [-1.582, 6.274, 7.195], [-4.675, 6.25, 7.199], [1.563, 2.694, 7.728], [0.007, 5.388, 7.739], [-1.507, 2.716, 7.764], [4.616, 2.69, 7.787], [-3.123, 5.339, 7.786], [1.596, 2.616, 9.598], [-0.059, 5.454, 9.612], [-1.406, 2.774, 9.634], [-1.598, 8.031, 9.713], [-3.161, 5.361, 9.709], [1.498, 0.873, 10.197], [-1.609, 6.241, 10.218], [-3.051, 3.428, 10.337], [0.176, 3.688, 10.328], [2.992, 3.713, 10.331], [1.608, 4.553, 11.397], [0.315, 1.488, 12.633], [-1.826, 5.091, 12.762], [1.606, 4.541, 13.726], [2.902, 2.372, 14.668], [-4.629, 4.639, 15.674], [-0.405, 2.673, 16.05], [2.964, 2.23, 17.145], [-2.048, 5.479, 17.735], [1.343, 5.018, 18.844], [-5.299, 5.774, 19.355]]}}, {"contact_face": "(001)", "contact_strains_percent": [6.3, 3.1], "area_angstrom2": 66.8, "formula": "Al72Ba14N72Si12", "electron_barrier_eV": 4.24, "hole_barrier_eV": 1.36, "interface_energy_J_per_m2": 1.68, "rough_electron_barrier_at_the_opposite_face_eV": 0.71, "k_mesh": [6, 2, 1], "largest_force_eV_per_angstrom": 0.052, "relaxation_settled": true, "thickest_mixed_layer_angstrom": 0.0, "contact_atoms": 26, "contact_atoms_over_3.6_angstrom_from_the_semiconductors": 17, "structure_from_the_learned_potential": {"lattice_angstrom": [[4.659, 2.69, 0.0], [-6.212, 10.759, 0.0], [0.191, 2.827, 36.813]], "species": ["Si", "Si", "Ba", "Ba", "Ba", "Ba", "Si", "Si", "Al", "Al", "Al", "Al", "Al", "Al", "Al", "N", "N", "N", "N", "N", "N", "Al", "N", "N", "Al", "Al", "Al", "Al", "Al", "Al", "Al", "Al", "N", "N", "N", "N", "N", "N", "N", "N", "Al", "Al", "Al", "Al", "Al", "Al", "Al", "Al", "N", "N", "N", "N", "N", "N", "N", "N", "Al", "Al", "Al", "Al", "Al", "Al", "Al", "Al", "N", "N", "N", "N", "N", "N", "N", "N", "Al", "Al", "Al", "Al", "Al", "Al", "Al", "Al", "N", "N", "N", "N", "N", "N", "N", "N", "Al", "Al", "Al", "Al", "Al", "Al", "Al", "Al", "N", "N", "N", "N", "N", "N", "N", "N", "Al", "Al", "Al", "Al", "Al", "Al", "Al", "Al", "N", "N", "N", "N", "N", "N", "N", "N", "Al", "Al", "Al", "Al", "Al", "Al", "Al", "Al", "N", "N", "N", "N", "N", "N", "N", "N", "Al", "Al", "Al", "Al", "Al", "Al", "Al", "Al", "N", "N", "N", "N", "N", "N", "N", "N", "Ba", "Ba", "Ba", "Ba", "Si", "Si", "Ba", "Ba", "Si", "Si", "Ba", "Ba", "Si", "Si", "Ba", "Ba", "Si", "Si"], "cartesian_positions_angstrom": [[1.506, 1.23, -14.678], [1.071, 7.522, -14.621], [-0.21, 4.27, -14.338], [-1.211, 11.426, -13.795], [3.123, 3.782, -13.114], [-1.837, 7.339, -12.697], [1.521, 6.619, -12.368], [-4.553, 11.65, -12.311], [-0.014, 10.691, -10.467], [0.086, 5.421, -10.31], [1.541, 2.598, -10.298], [-3.143, 10.79, -10.274], [-6.103, 10.772, -10.278], [-1.601, 2.793, -10.235], [1.515, 8.002, -10.227], [3.118, 3.61, -9.859], [0.021, 3.609, -9.736], [-1.547, 6.256, -9.733], [-1.546, 11.653, -9.737], [-3.14, 8.974, -9.695], [0.038, 8.974, -9.594], [-1.556, 8.089, -9.479], [-4.642, 11.656, -9.51], [1.548, 6.269, -9.497], [3.115, 3.587, -7.809], [-1.57, 11.666, -7.797], [0.022, 3.576, -7.774], [-3.212, 9.038, -7.733], [-1.538, 6.163, -7.715], [0.084, 9.022, -7.682], [1.548, 0.914, -7.665], [1.558, 6.249, -7.65], [-1.568, 8.058, -7.377], [-1.518, 2.672, -7.19], [1.571, 2.723, -7.186], [4.639, 2.685, -7.191], [-0.029, 10.786, -7.157], [0.003, 5.345, -7.147], [-3.094, 10.779, -7.152], [-3.094, 5.367, -7.127], [-4.675, 8.087, -5.246], [-3.098, 10.772, -5.245], [1.557, 8.062, -5.224], [-1.562, 8.068, -5.281], [3.128, 5.363, -5.26], [0.005, 5.361, -5.235], [-0.012, -0.001, -5.265], [1.561, 2.703, -5.26], [-1.554, 11.663, -4.681], [1.548, 0.899, -4.711], [-0.015, 8.963, -4.727], [-3.099, 8.961, -4.718], [1.562, 6.266, -4.703], [-1.549, 6.289, -4.712], [3.108, 3.585, -4.688], [0.002, 3.58, -4.686], [-1.553, 11.656, -2.781], [1.553, 0.897, -2.781], [0.0, 8.966, -2.781], [-3.106, 8.966, -2.781], [1.553, 6.276, -2.781], [-1.553, 6.276, -2.781], [3.106, 3.586, -2.781], [0.0, 3.586, -2.781], [-4.659, 8.069, -2.193], [-3.106, 10.759, -2.193], [1.553, 8.069, -2.193], [-1.553, 8.069, -2.193], [3.106, 5.38, -2.193], [0.0, 5.38, -2.193], [0.0, 0.0, -2.193], [1.553, 2.69, -2.193], [-4.659, 8.069, -0.294], [-3.106, 10.759, -0.294], [1.553, 8.069, -0.294], [-1.553, 8.069, -0.294], [3.106, 5.38, -0.294], [0.0, 5.38, -0.294], [0.0, 0.0, -0.294], [1.553, 2.69, -0.294], [-1.553, 11.656, 0.294], [1.553, 0.897, 0.294], [0.0, 8.966, 0.294], [-3.106, 8.966, 0.294], [1.553, 6.276, 0.294], [-1.553, 6.276, 0.294], [3.106, 3.586, 0.294], [0.0, 3.586, 0.294], [-1.553, 11.656, 2.193], [1.553, 0.897, 2.193], [0.0, 8.966, 2.193], [-3.106, 8.966, 2.193], [1.553, 6.276, 2.193], [-1.553, 6.276, 2.193], [3.106, 3.586, 2.193], [0.0, 3.586, 2.193], [-4.659, 8.069, 2.781], [-3.106, 10.759, 2.781], [1.553, 8.069, 2.781], [-1.553, 8.069, 2.781], [3.106, 5.38, 2.781], [0.0, 5.38, 2.781], [0.0, 0.0, 2.781], [1.553, 2.69, 2.781], [-4.658, 8.072, 4.684], [-3.105, 10.761, 4.684], [1.553, 8.07, 4.687], [-1.553, 8.071, 4.689], [3.109, 5.377, 4.682], [0.0, 5.38, 4.68], [0.0, 0.001, 4.689], [1.555, 2.689, 4.691], [-1.553, 11.656, 5.27], [1.554, 0.894, 5.272], [0.0, 8.97, 5.268], [-3.108, 8.97, 5.268], [1.555, 6.271, 5.262], [-1.55, 6.273, 5.269], [3.106, 3.589, 5.279], [-0.002, 3.589, 5.268], [1.559, 6.267, 7.16], [-0.004, 3.594, 7.169], [-1.546, 6.27, 7.173], [3.107, 3.593, 7.191], [-3.11, 8.979, 7.173], [-0.006, 8.975, 7.173], [-1.55, 11.654, 7.176], [-4.658, 11.647, 7.179], [1.549, 8.057, 7.719], [1.541, 2.688, 7.732], [-1.563, 8.067, 7.726], [-1.555, 13.441, 7.752], [0.014, 5.382, 7.767], [-1.548, 2.703, 7.77], [-4.653, 8.078, 7.76], [-3.098, 10.767, 7.769], [1.507, 8.061, 9.6], [1.53, 2.641, 9.619], [-1.576, 8.037, 9.618], [4.633, 2.683, 9.663], [0.029, 5.403, 9.687], [-1.517, 2.712, 9.692], [-4.62, 8.089, 9.681], [-3.083, 10.791, 9.697], [-1.577, 6.258, 10.215], [3.079, 3.581, 10.221], [-0.017, 8.951, 10.209], [-4.675, 11.647, 10.262], [1.58, 6.289, 10.358], [0.023, 3.614, 10.336], [-3.082, 8.992, 10.306], [-1.516, 11.652, 10.349], [-2.023, 5.093, 12.356], [1.78, 3.929, 12.296], [-1.352, 9.423, 12.312], [-4.975, 10.302, 12.487], [2.976, 1.894, 14.757], [-3.348, 7.497, 14.429], [-0.153, 1.946, 16.069], [-1.599, 9.841, 16.1], [-2.73, 6.425, 16.331], [-3.115, 12.464, 17.084], [-5.139, 10.582, 18.935], [0.199, 6.718, 18.037], [-3.337, 7.48, 18.407], [2.147, 3.329, 18.502], [-0.845, 3.119, 20.079], [-1.558, 9.787, 20.19], [-2.62, 6.242, 20.351], [-3.528, 13.168, 20.679]]}, "structure_relaxed_in_r2scan": {"lattice_angstrom": [[4.659, 2.69, 0.0], [-6.212, 10.759, 0.0], [0.044, 3.142, 36.758]], "species": ["Si", "Si", "Ba", "Ba", "Ba", "Ba", "Si", "Si", "Al", "Al", "Al", "Al", "Al", "Al", "Al", "N", "N", "N", "N", "N", "N", "Al", "N", "N", "Al", "Al", "Al", "Al", "Al", "Al", "Al", "Al", "N", "N", "N", "N", "N", "N", "N", "N", "Al", "Al", "Al", "Al", "Al", "Al", "Al", "Al", "N", "N", "N", "N", "N", "N", "N", "N", "Al", "Al", "Al", "Al", "Al", "Al", "Al", "Al", "N", "N", "N", "N", "N", "N", "N", "N", "Al", "Al", "Al", "Al", "Al", "Al", "Al", "Al", "N", "N", "N", "N", "N", "N", "N", "N", "Al", "Al", "Al", "Al", "Al", "Al", "Al", "Al", "N", "N", "N", "N", "N", "N", "N", "N", "Al", "Al", "Al", "Al", "Al", "Al", "Al", "Al", "N", "N", "N", "N", "N", "N", "N", "N", "Al", "Al", "Al", "Al", "Al", "Al", "Al", "Al", "N", "N", "N", "N", "N", "N", "N", "N", "Al", "Al", "Al", "Al", "Al", "Al", "Al", "Al", "N", "N", "N", "N", "N", "N", "N", "N", "Ba", "Ba", "Ba", "Ba", "Si", "Si", "Ba", "Ba", "Si", "Si", "Ba", "Ba", "Si", "Si", "Ba", "Ba", "Si", "Si"], "cartesian_positions_angstrom": [[1.565, 1.129, -14.671], [1.094, 7.392, -14.652], [-0.167, 4.154, -14.25], [-1.209, 11.434, -13.777], [3.123, 3.767, -13.18], [-1.969, 7.383, -12.894], [1.481, 6.588, -12.386], [-4.515, 11.618, -12.33], [-0.022, 10.698, -10.467], [0.078, 5.43, -10.345], [1.542, 2.59, -10.311], [-3.145, 10.797, -10.305], [-6.114, 10.765, -10.307], [-1.61, 2.795, -10.263], [1.507, 7.992, -10.269], [3.112, 3.613, -9.834], [0.017, 3.609, -9.747], [-1.56, 6.253, -9.724], [-1.554, 11.653, -9.712], [-3.138, 8.986, -9.68], [0.051, 8.97, -9.583], [-1.548, 8.096, -9.571], [-4.652, 11.653, -9.515], [1.542, 6.271, -9.501], [3.115, 3.589, -7.832], [-1.57, 11.665, -7.802], [0.018, 3.582, -7.8], [-3.201, 9.031, -7.75], [-1.544, 6.178, -7.746], [0.077, 9.015, -7.696], [1.547, 0.912, -7.683], [1.555, 6.254, -7.668], [-1.567, 8.06, -7.338], [-1.52, 2.675, -7.186], [1.567, 2.724, -7.183], [4.637, 2.688, -7.178], [-0.024, 10.785, -7.146], [-0.005, 5.352, -7.146], [-3.099, 10.775, -7.142], [-3.093, 5.371, -7.119], [-4.673, 8.086, -5.25], [-3.101, 10.77, -5.25], [1.558, 8.066, -5.231], [-1.562, 8.068, -5.3], [3.125, 5.366, -5.271], [0.0, 5.364, -5.246], [-0.014, 0.001, -5.27], [1.559, 2.706, -5.271], [-1.555, 11.664, -4.676], [1.548, 0.902, -4.703], [-0.014, 8.964, -4.715], [-3.098, 8.961, -4.706], [1.561, 6.268, -4.697], [-1.549, 6.29, -4.7], [3.106, 3.587, -4.682], [0.001, 3.583, -4.682], [-1.553, 11.656, -2.781], [1.553, 0.897, -2.781], [0.0, 8.966, -2.781], [-3.106, 8.966, -2.781], [1.553, 6.276, -2.781], [-1.553, 6.276, -2.781], [3.106, 3.586, -2.781], [0.0, 3.586, -2.781], [-4.659, 8.069, -2.193], [-3.106, 10.759, -2.193], [1.553, 8.069, -2.193], [-1.553, 8.069, -2.193], [3.106, 5.38, -2.193], [0.0, 5.38, -2.193], [0.0, 0.0, -2.193], [1.553, 2.69, -2.193], [-4.659, 8.069, -0.294], [-3.106, 10.759, -0.294], [1.553, 8.069, -0.294], [-1.553, 8.069, -0.294], [3.106, 5.38, -0.294], [0.0, 5.38, -0.294], [0.0, 0.0, -0.294], [1.553, 2.69, -0.294], [-1.553, 11.656, 0.294], [1.553, 0.897, 0.294], [0.0, 8.966, 0.294], [-3.106, 8.966, 0.294], [1.553, 6.276, 0.294], [-1.553, 6.276, 0.294], [3.106, 3.586, 0.294], [0.0, 3.586, 0.294], [-1.553, 11.656, 2.193], [1.553, 0.897, 2.193], [0.0, 8.966, 2.193], [-3.106, 8.966, 2.193], [1.553, 6.276, 2.193], [-1.553, 6.276, 2.193], [3.106, 3.586, 2.193], [0.0, 3.586, 2.193], [-4.659, 8.069, 2.781], [-3.106, 10.759, 2.781], [1.553, 8.069, 2.781], [-1.553, 8.069, 2.781], [3.106, 5.38, 2.781], [0.0, 5.38, 2.781], [0.0, 0.0, 2.781], [1.553, 2.69, 2.781], [-4.658, 8.069, 4.692], [-3.105, 10.758, 4.692], [1.553, 8.068, 4.695], [-1.553, 8.069, 4.698], [3.107, 5.376, 4.689], [-0.0, 5.377, 4.687], [0.0, -0.002, 4.697], [1.555, 2.687, 4.698], [-1.552, 11.652, 5.26], [1.554, 0.892, 5.262], [0.001, 8.966, 5.262], [-3.107, 8.967, 5.26], [1.554, 6.27, 5.253], [-1.55, 6.271, 5.26], [3.107, 3.587, 5.267], [-0.002, 3.586, 5.257], [1.559, 6.265, 7.161], [-0.001, 3.59, 7.167], [-1.548, 6.266, 7.175], [3.108, 3.585, 7.188], [-3.109, 8.972, 7.176], [-0.005, 8.972, 7.179], [-1.549, 11.648, 7.176], [-4.654, 11.641, 7.181], [1.549, 8.054, 7.715], [1.542, 2.684, 7.716], [-1.561, 8.062, 7.716], [-1.554, 13.436, 7.735], [0.014, 5.378, 7.75], [-1.547, 2.697, 7.75], [-4.653, 8.074, 7.75], [-3.096, 10.76, 7.755], [1.506, 8.06, 9.607], [1.533, 2.63, 9.609], [-1.577, 8.035, 9.616], [4.638, 2.67, 9.65], [0.028, 5.396, 9.673], [-1.515, 2.708, 9.671], [-4.62, 8.087, 9.68], [-3.084, 10.782, 9.692], [-1.572, 6.253, 10.199], [3.086, 3.576, 10.189], [-0.019, 8.948, 10.197], [-4.676, 11.639, 10.233], [1.579, 6.279, 10.334], [0.024, 3.603, 10.306], [-3.08, 8.987, 10.292], [-1.518, 11.647, 10.33], [-1.955, 5.075, 12.358], [1.802, 3.996, 12.258], [-1.333, 9.439, 12.308], [-5.006, 10.36, 12.502], [2.939, 1.982, 14.744], [-3.291, 7.413, 14.405], [-0.234, 2.115, 16.057], [-1.618, 9.886, 15.984], [-2.651, 6.314, 16.288], [-3.108, 12.484, 17.061], [-5.146, 10.631, 18.964], [0.217, 6.706, 18.037], [-3.331, 7.478, 18.27], [2.156, 3.354, 18.46], [-0.875, 3.212, 20.007], [-1.544, 9.77, 20.036], [-2.661, 6.334, 20.354], [-3.582, 13.287, 20.725]]}}], "notes_on_the_results": {"notes": ["the search could add or remove atoms at the chemical potentials given, as if from a reservoir, and the interface energy includes what that gained; had the two crystals been their only source, with pure elements left over, the same cells would give 1.83 J/m², or less if those elements reacted in turn"]}, "run_times": ["structure search with the learned potential PET-MAD, 3 runs (107 to 178 atoms): 381 to 808 s each on 16 vCPUs (AMD EPYC, Intel Xeon).", "r²SCAN relaxation in our DFT code, 3 runs (107 to 178 atoms): 238 to 806 s each on 16 vCPUs (AMD EPYC, Intel Xeon).", "r²SCAN single point in our DFT code (178 atoms): 628 s on 16 vCPUs (Intel Xeon).", "r²SCAN single point in our DFT code, 2 runs (107 to 170 atoms): 112 to 147 s each on 16 vCPUs (Intel Xeon)."]}